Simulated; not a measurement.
{"formula": "NiFe2O4", "space_group": "Imma", "property": "the electronic and static permittivities, Born charges and optical vibrations at Γ", "method": {"name": "the dielectric response, starting from the crystal as relaxed in r²SCAN+D3", "program": "our DFT code", "run_in": "PBEsol+U", "as_run": ["Perturbation theory here doesn't take r²SCAN+D3 with spin, so the crystal was relaxed again in PBEsol+U, with a U of 3.5 eV on Fe and 6.2 eV on Ni. Its cell is then 2.1% larger, and its gap on the k-mesh is 1.11 eV."], "in_general": "Perturbation theory gives the electronic permittivity and Born charges, without dispersion corrections. Where it can't take the ground state's functional, the crystal is relaxed in another. Harmonic vibrations give the ions' part. Against measurements, r²SCAN's electronic permittivity was typically 5% off (HSE06's 2%), at worst 31% high or 66% low, and the top frequency 3%. Across 120 crystals, r²SCAN's static permittivity was typically 4% off below 20, and 21% above. Our DFT code gives the electrons' response and force constants. A repeat uses VASP. Our own scripts take slopes where VASP gives only forces or Berry phases, impose symmetry and sum rules, find the modes, and apply Gonze and Lee's formulas.", "caveats": ["In our tests on other crystals, without a U, PBEsol's electronic permittivity was typically 10% above measurement, and more at narrow gaps.", "The real crystal is a cubic inverse spinel, with Ni and Fe mixed on the octahedral sites. This is an ordered model of it, in Imma, whose a and b axes lie at 45° to the cube's."]}, "notes": ["Our DFT code calculated the response to a field and the vibrations at Γ by perturbation theory in PBEsol+U, for the relaxed crystal, in its magnetic order."], "caution": "Some of these results are doubtful; see the notes after them.", "structure": {"cell": {"a": 5.872, "b": 5.871, "c": 8.243}, "sites": [["Ni", "4a", 0, 0, 0], ["Fe", "4c", 0.25, 0.25, 0.25], ["Fe", "4e", 0, 0.25, 0.6224], ["O", "8h", 0, 0.0135, 0.248], ["O", "8i", 0.2402, 0.25, 0.0082]], "relaxed_in": "r²SCAN+D3", "starting_structure": "a calculated one from the Materials Project"}, "values": {"electronic_permittivity": 6.88, "static_permittivity": 15.6, "refractive_index": 2.624, "birefringence": 0.05, "lowest_optical_vibration_at_Γ_in_cm⁻¹": 139, "highest_vibration_at_Γ_without_the_longitudinal_shift_in_cm⁻¹": 677, "highest_vibration_at_Γ_with_the_longitudinal_shift_in_cm⁻¹": 677}, "notes_on_the_results": {"notes": ["Perturbation theory here doesn't take r²SCAN+D3 with spin, so the crystal was relaxed again in PBEsol+U, with a U of 3.5 eV on Fe and 6.2 eV on Ni. Its cell is then 2.1% larger, and its gap on the k-mesh is 1.11 eV. In our tests on other crystals, without a U, PBEsol's electronic permittivity was typically 10% above measurement, and more at narrow gaps.", "Electronic permittivity ε∞, with the ions held: 6.94 along a, 6.73 along b and 6.99 along c, with a mean of 6.88. Well below the gap and above the vibrations, the mean gives a refractive index of 2.624, and the birefringence is 0.050.", "Born charges in e, as means over directions: Ni +2.00 (principal values +1.61, +2.17 and +2.21), Fe1 +3.85 (principal values +3.32, +3.88 and +4.35), Fe2 +3.26, O1 −2.36 (principal values −3.24, −2.17 and −1.67), O2 −2.19 (principal values −3.20, −1.88 and −1.50).", "Static permittivity, with the ions free and the cell held: 18.2 along a, 13.8 along b and 15.0 along c, with a mean of 15.6. Of the 8.77 that the ions add to the mean, 1.87 comes from the vibration at 321 cm⁻¹ (kinetic energy 54% O, 30% Ni and 15% Fe), 1.10 from that at 363 cm⁻¹ (72% O, 18% Ni and 10% Fe) and 1.00 from that at 358 cm⁻¹ (47% O, 33% Ni and 20% Fe). The lowest vibration that adds 0.1 or more is at 142 cm⁻¹ (67% Fe and 24% Ni), and adds 0.36. The polar vibrations' mean frequency, weighted by what each adds and taken over inverse squares, is 299 cm⁻¹.", "Optical vibrations at Γ, without the longitudinal shift, run from 139 to 677 cm⁻¹, and number 39. The lowest one's kinetic energy is 71% Fe and 21% Ni, and the highest one's 100% O. With the field that a long polar wave brings, the polar vibrations reach 675 cm⁻¹ at most, so the highest frequency is still the 677 of one that isn't polar."], "on_the_method": {"caveats": ["D3's coefficients change steeply with this crystal's size, which may have given it a false cell, energy, modulus or magnetic order."]}}, "run_times": {"this_calculation": ["Our DFT code, PBEsol+U single point, 2 runs (14 atoms, spin-polarised): 12 s (4×4×4 k-mesh) and 37 s (300 k-points) on 4 vCPUs (AMD EPYC).", "Our DFT code, PBEsol+U relaxation (14 atoms, 4×4×4 k-mesh, spin-polarised, 5 steps): 46 s on 4 vCPUs (AMD EPYC).", "Our DFT code, PBEsol+U single point with band energies (14 atoms, 300 k-points, bands at 93 k-points, spin-polarised): 12 s on 16 vCPUs (AMD EPYC).", "Our DFT code, PBEsol+U single point with band energies (14 atoms, 300 k-points, bands at 4 k-points, spin-polarised): 35 s on 4 vCPUs (AMD EPYC).", "Our DFT code, PBEsol+U DFPT Γ-point phonons, permittivity and Born charges with their ground state (14 atoms, 5×5×5 k-mesh, 6×6×6 k-mesh for the field's response in a reduced basis, spin-polarised): 4.5 min on 16 vCPUs (AMD EPYC).", "Together these used 84 vCPU-minutes."]}}